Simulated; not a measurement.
{"formula": "GdOCl", "space_group": "P4/nmm", "property": "altermagnetism and spin splitting", "method": {"name": "r²SCAN", "program": "dft", "known_error": "Its classing of a given order agreed with a second analysis for all 137 antiferromagnets in our tests, so it is as sure as the calculated order and structure."}, "notes": ["In the calculated order, spins are opposed in all of the Gd–Gd pairs at 3.61 Å and in none at 3.94 Å. The real crystal's pattern can be another.", "The remaining notes are on the crystal's structure and ground state.", "The gap in r²SCAN is typically 20 to 30% too narrow, by our tests.", "r²SCAN can choose the wrong magnetic order, or give one to a crystal that really has none."], "structure": {"origin_choice": 2, "cell": {"a": 3.935, "c": 6.759}, "sites": [["Gd", "2c", 0.25, 0.25, 0.1703], ["O", "2a", 0.75, 0.25, 0], ["Cl", "2c", 0.25, 0.25, 0.6303]], "relaxed_in": "r²SCAN", "starting_structure": "a calculated one from the Materials Project"}, "values": {"is_altermagnet": false, "largest_spin_moment_within_a_sphere_μB": 6.86}, "ground_state": {"method": "r²SCAN", "program": "dft", "energy_above_hull_meV_per_atom": 0, "magnetic_order": "antiferromagnetic"}, "notes_on_the_results": {"notes": ["It isn't an altermagnet, since a translation takes one spin's atoms to the other's, which makes the two spins' bands the same at every k-point. None of the orders that were searched is one."]}}